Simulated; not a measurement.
{"formula": "ZnNiF4", "space_group": "C2/c", "property": "effective masses", "method": {"name": "r²SCAN+U without spin–orbit coupling or phonons, as the bare bands' conductivity masses, averaged over each edge's carriers at 300 K", "program": "The DFT code and BoltzTraP2 26.3.1"}, "notes": ["A carrier's mass is the harmonic mean over directions.", "The distance to the next band is the least at one k-point, among the states within 0.1 eV of the edge.", "The moments are held in their order, which a real crystal may have lost at 300 K. Another order, even of nearly the same energy, can halve or double a heavy mass.", "Values are capped at 50 mₑ. A heavier mass is only rough, and the interpolation's noise can make it far too light.", "These masses can depend strongly on the U, and with the same U two codes differed by a quarter in one of our tests. Real carriers in such a crystal may hop as small polarons, which are left out.", "The remaining notes are on the crystal's structure and ground state.", "In our tests on five chlorides and bromides, the gap in r²SCAN with a U was up to 1.5 eV too narrow. We have tested no fluoride, whose gap may be several eV too narrow.", "r²SCAN+U can choose the wrong magnetic order, or give one to a crystal that really has none."], "caution": "Some of these results are doubtful; see the notes after them.", "structure": {"cell": {"a": 6.852, "b": 10.877, "c": 4.916, "beta": 133.9}, "sites": [["Zn", "4e", 0, 0.1624, 0.25], ["Ni", "4e", 0, 0.5814, 0.25], ["F", "8f", 0.1883, 0.2981, 0.6881], ["F", "8f", 0.2439, 0.4519, 0.3039]], "relaxed_in": "r²SCAN+U (U = 2.4 eV on Ni)", "starting_structure": "a calculated one from the Alexandria database"}, "values": {"electron_mass_mₑ": 0.49, "electron_masses_by_direction_mₑ": {"at 14° from the normal to the bc plane": 0.47, "along b": 0.49, "at 14° from c": 0.52}, "electron_density_of_states_mass_mₑ": 0.48, "effective_density_of_conduction_states_at_300_K_per_cm3": 8.4e+18, "distance_to_the_next_conduction_band_of_its_spin_eV": 0.42, "hole_mass_mₑ": 10, "hole_masses_by_direction_mₑ": {"at 2° from a": 6.2, "at 2° from the normal to the ab plane": 9.0, "along b": "over 50"}, "hole_density_of_states_mass_mₑ": 14, "effective_density_of_valence_states_at_300_K_per_cm3": 1.3e+21, "distance_to_the_next_valence_band_of_its_spin_eV": 0.0}, "ground_state": {"method": "r²SCAN+U", "program": "dft", "energy_above_hull_meV_per_atom": 61, "magnetic_order": "antiferromagnetic", "kind_of_order_is_decided_in_this_method": false}, "notes_on_the_results": {"notes": ["Holes: 6.21 mₑ at 2° from a, 9.00 at 2° from the normal to the ab plane and 60 along b, with a harmonic mean of 10.4. Their density-of-states mass, with all bands and valleys, is 13.6 mₑ. At the edge's own wavevector, the next band of its spin lies 0.07 eV lower. Among the states within 0.1 eV of the edge, that vertical distance falls to zero.", "The magnetic cell is twice as large as the crystal's primitive cell. That folds the bands, so the next band can be the same one, brought from another wavevector.", "The remaining notes are on the crystal's structure and ground state.", "The magnetic order is undecided, since the lowest states are too close to rank with confidence.", "The gap depends on the order: in r²SCAN+U and on the same k-points, another state, with a net moment of 2.0 μB per formula unit, has a gap that is 0.12 eV narrower."], "on_the_method": {"known_error": "We have no test on magnets or on bands as narrow as its holes', whose masses depend strongly on the functional and the U, and whose real carriers often hop as small polarons."}}, "run_times": {"this_property": ["r²SCAN+U single point with band energies, 10 runs (24 atoms, 144 k-points, spin-polarised): from 18 s (bands at 5 k-points) to 50 s (bands at 202 k-points) on 16 vCPUs, summing to 6.6 min.", "BoltzTraP2, band interpolation and Boltzmann transport (24 atoms, 24 bands, 537 irreducible k-points): 39 s on 4 vCPUs (AMD EPYC).", "Together these used 1.8 vCPU-hours."]}}